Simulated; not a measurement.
{"formula": "BaBe(PO4)F", "space_group": "Cc", "property": "refractive index and optical absorption", "method": {"name": "r²SCAN by independent particles, moved to HSE06's gap, without excitons, local fields, phonons or spin–orbit coupling", "program": "dft", "known_error": "In our tests on 54 crystals with direct gaps over 1.2 eV, it missed the refractive index measured below the gap by 3% on average, while Abbe numbers were about a quarter too high, and absorption near the edge was often only half the measured."}, "notes": ["The onsets share the error of HSE06's gap. In our tests on 19 crystals other than halides to which it gave over 6 eV, HSE06 missed the measured gap, mostly an edge of absorption, by 0.65 eV on average, and was usually too narrow.", "The remaining notes are on the crystal's structure and ground state.", "The gap in r²SCAN is typically 20 to 30% too narrow, by our tests."], "structure": {"cell": {"a": 6.888, "b": 6.891, "c": 9.053, "beta": 111.98}, "sites": [["Ba", "4a", 0, 0.1255, 0], ["Be", "4a", 0.0933, 0.3831, 0.6643], ["P", "4a", 0.4303, 0.1362, 0.8349], ["O", "4a", 0.0075, 0.4354, 0.8029], ["O", "4a", 0.0871, 0.2067, 0.3406], ["O", "4a", 0.2148, 0.1767, 0.7023], ["O", "4a", 0.3985, 0.1256, 0.9951], ["F", "4a", 0.2468, 0.4558, 0.153]], "relaxed_in": "r²SCAN", "starting_structure": "a measured one from the Crystallography Open Database"}, "values": {"refractive_index_at_long_wavelengths": 1.64, "electronic_permittivity": 2.68, "refractive_index_at_589_nm": 1.65, "birefringence_at_long_wavelengths": 0.008, "birefringence_at_589_nm": 0.009, "abbe_number": 83, "onset_of_direct_absorption_at_1_per_μm_eV": 8.69, "onset_above_band_gap_eV": 0.57, "onset_of_direct_absorption_at_10_per_μm_eV": 8.85, "direct_absorption_at_589_nm_per_μm": 0, "efficiency_of_an_ideal_solar_cell_0.5_μm_thick_by_direct_absorption_percent": 0.0}, "measured": ["Measured on BaBe(PO4)F (babefphite, I41/amd): refractive index 1.632 (at 589 nm, along c).", "Measured on BaBe(PO4)F (babefphite, I41/amd): refractive index 1.629 (at 589 nm, in the basal plane)."], "ground_state": {"method": "r²SCAN", "program": "dft", "energy_above_hull_meV_per_atom": 0, "magnetic_order": "none"}, "notes_on_the_results": {"notes": ["Every transition is moved up by 1.06 eV, which makes the least direct gap 8.35 eV, as in HSE06. The band gap in HSE06 is 8.12 eV, and without phonons nothing is absorbed between the two.", "The transition across r²SCAN's least direct gap, at Γ, is forbidden or nearly so: its Kane energy 2|p|²/m is under 0.01 eV. The first transition at that point whose mean Kane energy is 1 eV or more lies 0.95 eV higher.", "Direct absorption that is under 1 per μm, but can still matter in a thick piece, begins at the least direct gap of 8.35 eV.", "Some polarisation reaches 1 per μm at 8.68 eV, and at 8.76 eV all of them do, a spread of 0.08 eV. The first polarisation lies at 24° from c and the last at 40° from a, 85° apart.", "Up to 15 eV, the mean ε₂, smoothed, has peaks of 3.3 at 10.6 eV and 2.9 at 12.3 eV.", "The remaining notes are on the crystal's structure and ground state.", "The crystal's relaxation began in space group P1 with 16 atoms in the primitive cell, and ended within 0.03 Å of the higher symmetry of space group Cc."]}, "run_times": {"this_property": ["HSE06 single point with band energies (16 atoms, 32 k-points, bands at 7 k-points): 18 s on 16 vCPUs (AMD EPYC).", "r²SCAN single point with independent-particle optics, 2 runs (16 atoms, 90 k-points): 34 s (1 k-point for the optics, 44 empty bands) and 11 min (61 empty bands) on 4 vCPUs (AMD EPYC).", "Together these used 51 vCPU-minutes."]}}